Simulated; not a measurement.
{"formula": "MgAl2S4", "space_group": "R-3m", "property": "point defect", "of": {"defect": "Be on Al's site"}, "method": {"name": "HSE06 supercell at one k-point, with the atoms held where r²SCAN+rVV10 left them after a search in PBEsol, and corrected for its size", "program": "VASP 6.6.1, with our DFT code for the band gap and the permittivities, and pydefect 0.10.1 for the correction", "known_error": "Only two deep acceptors' levels were checked, which were 0.06 and 0.13 eV deeper than measured; it binds localised holes less deeply than our study in r²SCAN, by up to 2 eV in the widest gaps."}, "notes": ["Charges from +1 to −1 were calculated, in a supercell of 49 atoms whose images lie 9.8 Å apart. There, at one mean-value k-point, away from Γ, VASP relaxed eleven defect structures with PBEsol, and then, with r²SCAN+rVV10, the best at each charge that the defect held. A relaxation stops, often at its first step in the second functional, once it is predicted to gain under 4 meV more in the first or 8 meV in the second, and that gain is counted. One that runs out of steps may have up to 50 meV left. The size correction (after Kumagai and Oba) uses a static permittivity of 5.8 to 8.6 by axis.", "This Be has no valence electron left to give once the defect's charge is −1, so at +1 the further holes are on the host's atoms. Only the nearest neighbours are listed, so longer bonds may be left out.", "The remaining notes are on the crystal's structure and ground state.", "The gap in r²SCAN+rVV10 is typically 20 to 30% too narrow, by our tests."], "caution": "Some of these results are doubtful; see the notes after them.", "structure": {"cell": {"a": 3.685, "c": 36.643}, "sites": [["Mg", "3a", 0, 0, 0], ["Al", "6c", 0, 0, 0.2369], ["S", "6c", 0, 0, 0.1224], ["S", "6c", 0, 0, 0.2957]], "relaxed_in": "r²SCAN+rVV10", "starting_structure": "a calculated one from the Materials Project"}, "values": {"host_band_gap_eV": 2.98, "stable_charges": null, "transition_levels": [{"charges": "+1/0", "above_valence_band_eV": null, "below_conduction_band_eV": null}, {"charges": "0/-1", "above_valence_band_eV": null, "below_conduction_band_eV": null}]}, "ground_state": {"method": "r²SCAN+rVV10", "program": "our DFT code", "energy_above_hull_meV_per_atom": 38, "magnetic_order": "none"}, "notes_on_the_results": {"notes": ["VASP then ran HSE06 on three of the defect's structures and on the perfect cell, with the atoms held. Those are the states that were stable in r²SCAN or might become so, and the hybrid hasn't tested any other charge. The valence-band top is the perfect cell's highest level, moved by r²SCAN's step from its k-point to the true top, and the gap of 3.0 eV is HSE06's by our DFT code.", "As the Fermi level rises through the gap, the defect's charge seems to go from +1 to 0, then −1. (+1/0) isn't settled: at a charge of 0, the study in r²SCAN, with self-interaction taken out, traps its hole, and the hybrid binds it less than that study does, and by under 0.6 eV if at all, on a structure from that study. The charge of +1 may not be stable at all, since the state at a charge of 0 may lie lower. (0/−1) isn't settled: at a charge of 0, the study in r²SCAN, with self-interaction taken out, traps its hole, and the hybrid binds it less than that study does, and by under 0.6 eV if at all, on a structure from that study. Whatever that state's energy, the charges +1 and −1 cross 0.27 eV above the valence-band top and 2.71 eV below the conduction-band bottom, so the acceptor level is at least that deep.", "Counting from the valence-band top, the study from r²SCAN+rVV10's energies, in the same gap, has (0/−1) at 0.79 eV. That study's energy at a charge of 0 isn't plain r²SCAN's, whose self-interaction tends to spread a carrier. The trapped hole's energy is taken from its orbital, as calculated in the same structure without that carrier.", "At a charge of −1, it has 4 S at 2.00 to 2.24 Å, where Al had 4 S at 2.16 to 2.33 Å. At a charge of +1, it has 3 S at 1.99 to 2.07 Å, where Al had 4 S at 2.16 to 2.33 Å (of which 1 S is now 2.56 Å away), and lies 0.7 Å off the site, and one S atom has moved 1.2 Å towards the defect's site, and two S have formed a bond of 2.07 Å.", "With self-interaction taken out, the study in r²SCAN traps a hole 0.79 eV from the valence-band top, at a charge of 0. Methods can differ by half an eV or more on such a carrier, even on one structure.", "These further numbers aren't settled. A state at a charge of 0 isn't counted, since a carrier is bound less than in r²SCAN with its self-interaction taken out. If it is counted, then by HSE06's own states, at +1, 0 and −1, (+1/0) lies 0.17 eV above the valence-band top, and (0/−1) lies 0.38 eV above the valence-band top.", "No starting structure put a second hole into the first one's distortion, so a state with two may lie lower than any here, which would deepen its level or add one.", "HSE06 often makes so wide a gap too narrow, by a few tenths of an eV or, in the widest, by over 2 eV, so levels may lie further from one edge or both than is given, and one just inside the true gap may be missed.", "The remaining notes are on the crystal's structure and ground state.", "The crystal lies 38 meV per atom above another structure of this formula, a measured one (COD 1536643) in space group Pnma."]}, "run_times": {"this_property": ["Our DFT code, r²SCAN single point, 2 runs (7 atoms): 4 s (100 k-points) and 5 s (256 k-points) on 4 vCPUs (AMD EPYC).", "Our DFT code, r²SCAN single point with band energies, 2 runs (7 atoms, 100 k-points): 4 s (bands at 19 k-points) and 5 s (bands at 59 k-points) on 4 vCPUs (AMD EPYC).", "Our DFT code, HSE06 single point with band energies (7 atoms, 100 k-points, bands at 2 k-points): 28 s on 16 vCPUs (AMD EPYC).", "Our DFT code, r²SCAN single point with band energies (7 atoms, 128 k-points, bands at 4 k-points): 8 s on 4 vCPUs (AMD EPYC).", "Our DFT code, r²SCAN DFPT Γ-point phonons, permittivity and Born charges with their ground state (7 atoms, 121 k-points, further k-points of its own for the field's response): 15 s on 16 vCPUs (AMD EPYC).", "pydefect, finite-size charge corrections, 17 runs: 2 to 3 s each on 4 vCPUs (AMD EPYC), summing to 37 s.", "Its runs, timed or not, include those on the perfect crystal, and the semilocal search for the defect's structures."]}}